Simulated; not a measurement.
{"formula": "Bi2Cu2InO4Te2", "space_group": "I4/mmm", "property": "optical response and colour of a metal", "method": {"name": "r²SCAN+rVV10", "program": "dft", "known_error": "In our tests on 21 metals, its reflectance near 633 nm missed the measured one by 4 percentage points in the median, but by 19 to 28 in copper, TiN and AuAl₂, and in an earlier test by 38 in VN."}, "notes": ["The spectrum is that of independent particles, without local fields or spin–orbit coupling. The free electrons' damping isn't calculated, but taken as 0.1 eV. The transitions between bands are smeared by 0.1 eV, and their lifetimes, which would smooth peaks and dips, are left out.", "A reflectance is a flat surface's at normal incidence, and the colour is that of its mirror reflection in daylight. They and ε are means over polarisations. The film is free-standing and has that mean ε, and the sunlight is AM1.5G. The sphere is far smaller than the wavelength, and a value for a range is a mean over photon energy.", "The lowest plasmon is taken as the first energy at which ε₁ rises through zero with an ε₂ under 2, or under 5 if that zero is sharp. The strongest peak of energy loss can lie far higher. Over 8 eV ε₁ often grazes zero, so the plasmon can be many eV wide, and another zero could have counted. Its energy hasn't been tested against measurement."], "structure": {"cell": {"a": 3.842, "c": 26.303}, "sites": [["Bi", "4e", 0, 0, 0.4077], ["Cu", "4d", 0, 0.5, 0.25], ["In", "2a", 0, 0, 0], ["O", "8g", 0, 0.5, 0.0498], ["Te", "4e", 0, 0, 0.184]], "relaxed_in": "r²SCAN+rVV10", "starting_structure": "a calculated one from the Alexandria database"}, "values": {"unscreened_plasma_energy_of_free_electrons_eV": 2.74, "least_unscreened_plasma_energy_over_polarisations_eV": 0.5, "polarisation_of_plasmon_and_onset": "across c", "lowest_plasmon_eV": 11.71, "interband_onset_eV": null, "reflectance_percent": {"450 nm": 31, "550 nm": 25, "633 nm": 22, "650 nm": 22}, "permittivity_at_633_nm": {"ε1": 7.6, "ε2": 2.2}, "interband_ε2": {"0.5 eV": 3.4, "0.75 eV": 3.2, "1 eV": 4.2, "1.25 eV": 4.9, "1.5 eV": 2.6, "2 eV": 2.2, "3 eV": 5.5, "5 eV": 8.2}, "colour_CIELAB": {"L*": 57, "a*": -1, "b*": -9, "C*": 9}, "sunlight_absorbed_by_an_opaque_piece_percent": 69, "daylight_through_a_10_nm_film_percent": 68, "width_of_hyperbolic_range_eV": 0.55, "absorption_of_a_small_sphere_in_water_um2_per_um3": {"400 to 700 nm": 5.1, "700 to 1350 nm": 11}, "mean_interband_ε2_from_800_to_2500_nm": 3.8}, "ground_state": {"method": "r²SCAN+rVV10", "program": "dft", "energy_above_hull_meV_per_atom": 11, "magnetic_order": "none"}, "notes_on_the_results": {"notes": ["The free electrons' plasma energy is 2.74 eV (3.3 across c and 0.5 along c). The plasmon is given for light polarised across c, where the crystal conducts best. That polarisation's ε₁ first rises through zero at 1.50 eV, but with an ε₂ of 2.6 that is too damped to count as a plasmon. With such a loss a zero counts only if its width is under a fifth of its energy, and this one's width is 0.58 eV. The lowest zero that is sharp, or has little loss, is the plasmon at 11.71 eV.", "Up to 8 eV, the mean ε₂ of the transitions between bands has local peaks of 5.3 at 1.2 eV, 12 at 3.8 eV and 9.0 at 5.4 eV. For light polarised across c, the ε₂ of the transitions between bands is already over 1 at 0.3 eV, the lowest energy that is looked at, so no onset is given. But it falls under 1 higher up. Counting only energies below 5 eV, it stays there longest from 1.60 eV, and that stretch ends at 1.90 eV. A clear window, in which it stays under 1 just above the plasmon, is looked for only where the plasmon lies under 5 eV.", "At 633 nm, by axis, ε is 6.0 + 1.7i across c and 11 + 3.2i along c. Depending on the polarisation, it reflects 19% across c and 29% along c, a contrast of 11 points by the unrounded values.", "Between 0.5 and 5 eV, a small sphere of it in water absorbs with its most prominent peak at 1.43 eV, where its cross-section for each volume is 17 μm² per μm³ and ε is −0.53 + 3.7i for the polarisation that absorbs most. By 5 eV that cross-section has risen further, to 37. The sphere's plasmon needs ε₁ near −3.5 and a small ε₂.", "From 0.3 eV, the lowest energy that is looked at, to 0.85 eV the crystal is hyperbolic: ε₁ is negative for one polarisation and positive for another, and in both larger in size than ε₂. The loss matters least at 0.45 eV, where ε is −44 + 16i across c and 11 + 1.6i along c. Its upper end is set by the negative ε₁, and just beyond it ε is −5.5 + 5.5i across c.", "The remaining notes are on the crystal's structure and ground state.", "The ground state's Fermi level lies about 0.6 eV below a gap of about 0.3 eV, with 1 hole between them for every 11 atoms."]}, "run_times": {"this_property": ["r²SCAN+rVV10 single point with independent-particle optics (11 atoms, 324 k-points, 162-point k-mesh for the optics, 127 bands, k·p interpolation between the k-points): 76 s on 4 vCPUs (AMD EPYC)."]}}